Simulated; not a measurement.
{"formula": "Ag2Mo2O7", "space_group": "P-1", "property": "relaxed structure and ground state", "method": {"name": "r²SCAN+rVV10", "program": "dft", "in_general": "The crystal is relaxed with density functional theory in a plane-wave PAW code, using r²SCAN+rVV10, with spin. That is r²SCAN, a meta-GGA functional, with the nonlocal rVV10 term for dispersion forces. DFT starts from a learned potential's guess (PET-MAD or PET-OMat) where that lies near the starting structure, and from the starting structure too where the guess goes far. A few collinear magnetic orders are tried wherever a moment survives, and the relaxation keeps the starting symmetry unless such an order lowers it. All this is at 0 K, for perfectly ordered crystals, without zero-point energy, spin–orbit coupling or a Hubbard U."}, "structure": {"cell": {"a": 6.074, "b": 7.394, "c": 7.632, "alpha": 111.53, "beta": 92.2, "gamma": 114.18}, "sites": [["Ag", "2i", 0.1915, 0.2028, 0.219], ["Ag", "2i", 0.218, 0.7227, 0.5411], ["Mo", "2i", 0.2472, 0.7353, 0.051], ["Mo", "2i", 0.3317, 0.3294, 0.7456], ["O", "2i", 0.0748, 0.3798, 0.8898], ["O", "2i", 0.1525, 0.7673, 0.85], ["O", "2i", 0.1646, 0.0503, 0.6607], ["O", "2i", 0.256, 0.399, 0.5638], ["O", "2i", 0.3523, 0.6317, 0.2672], ["O", "2i", 0.3798, 0.9987, 0.2349], ["O", "2i", 0.4888, 0.3271, 0.028]], "relaxed_in": "r²SCAN+rVV10", "starting_structure": "a measured one from the Crystallography Open Database", "before_relaxation": {"space_group": "P-1", "cell": {"a": 6.095, "b": 7.501, "c": 7.681, "alpha": 110.4, "beta": 93.3, "gamma": 113.5}, "sites": [["Ag", "2i", 0.2155, 0.2216, 0.2331], ["Ag", "2i", 0.2273, 0.7375, 0.5378], ["Mo", "2i", 0.2421, 0.7284, 0.0444], ["Mo", "2i", 0.3292, 0.3298, 0.7517], ["O", "2i", 0.0767, 0.3845, 0.8954], ["O", "2i", 0.1474, 0.7607, 0.8422], ["O", "2i", 0.1593, 0.0566, 0.6684], ["O", "2i", 0.2477, 0.4015, 0.5714], ["O", "2i", 0.3591, 0.6328, 0.2653], ["O", "2i", 0.3736, 0.9849, 0.2223], ["O", "2i", 0.4912, 0.3297, 0.03]]}}, "values": {"volume_Å3_per_atom": 12.89, "density_g_per_cm3": 6.08, "formation_energy_eV_per_atom": -1.622, "cohesive_energy_eV_per_atom": 5.1, "band_gap_eV": 1.97, "least_direct_gap_eV": 2.02, "magnetic_order": "none"}, "measured": ["Measured at an unlisted temperature: a = 6.095 Å, b = 7.501 Å, c = 7.681 Å, α = 110.40°, β = 93.30° and γ = 113.50° (Journal of the Chemical Society. Dalton Transactions, Inorganic Chemistry, page 1316, 1976; COD 4027813). The relaxed volume is 3.5% smaller. In the measured cell, the relaxed fractional coordinates put every atom within 0.16 Å of its measured place."], "notes_on_the_results": {"notes": ["Relaxed Ag₂Mo₂O₇: space group P-1, 22 atoms in the primitive cell, 12.89 Å³ per atom, 6.08 g/cm³", "Neighbours: Ag1 has 6 O at 2.25 to 2.78 Å [2 more O at 3.25 to 3.32 Å]. Ag2 has 6 O at 2.24 to 2.63 Å and 1 Ag at 3.08 Å. Mo1 has 6 O (4 at 1.74 to 1.93 and 2 at 2.19 to 2.23 Å) [MoO₆ octahedron, uneven bonds, angles 73 to 107°]. Mo2 has 6 O at 1.72 to 2.33 Å [MoO₆ octahedron, uneven bonds, angles 72 to 107°]. O1 has 3 Mo (1 at 1.93, 1 at 2.02 and 1 at 2.19 Å). O2 and O6 have 1 Mo at 1.74 to 1.75 Å and 2 Ag at 2.25 to 2.47 Å. O3 has 1 Mo at 1.72 Å and 2 Ag at 2.42 and 2.67 Å. O4 has 1 Mo at 1.75 Å and 3 Ag (1 at 2.42, 1 at 2.56 and 1 at 2.63 Å). O5 has 2 Mo at 1.83 and 2.23 Å and 2 Ag at 2.24 and 2.78 Å. O7 has 3 Mo (1 at 1.90, 1 at 2.23 and 1 at 2.33 Å) and 1 Ag at 2.46 Å. The shortest Mo–Mo distance is 3.23 Å and Ag–Mo 3.38 Å.", "DFT ends in this structure both from the starting structure and from a learned potential's guess.", "Formation energy: −1.622 eV per atom, from fcc Ag (space group Fm-3m), bcc Mo (space group Im-3m) and O₂ molecules.", "Magnetism: no moments survive from a start with parallel spins.", "Band gap (r²SCAN+rVV10): 1.97 eV, indirect, from the zone-boundary point k = (0.5, 0, −0.5) to a point near k = (0.43, −0.33, 0.53). The least direct gap is 2.02 eV, at a point near k = (−0.45, 0.2, 0.44). Here k is in the reciprocal axes of the conventional cell."]}, "run_times": {"this_calculation": ["The learned potential PET-MAD, first guess at the structure, which DFT may not use (22 atoms): 15 s on 4 vCPUs (AMD EPYC).", "r²SCAN+rVV10 single point, 3 runs (22 atoms): from 7 s (36 k-points, spin-polarised) to 18 s (150 k-points) on 16 vCPUs, summing to 41 s.", "r²SCAN+rVV10 relaxation, 2 runs (22 atoms): 18 s (36 k-points, 10 steps) and 22 s (24 k-points, 7 steps) on 16 vCPUs (Intel Xeon).", "r²SCAN+rVV10 single point with band energies, 2 runs (22 atoms, 36 k-points): 11 s (bands at 61 k-points) and 13 s (bands at 156 k-points) on 16 vCPUs.", "Together these used 29 vCPU-minutes."]}}